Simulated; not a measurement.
{"formula": "Cr3Ir", "space_group": "Pm-3n", "property": "sound speeds, the Debye temperature, and rough estimates of the thermal conductivity", "method": {"name": "Christoffel's equation for sound, starting from the crystal as relaxed in AM05", "program": "VASP 6.6.1", "run_in": "AM05", "by_quantity": ["Debye temperature, longitudinal speed of sound, transverse speed of sound: AM05, from the elastic constants"], "in_general": "The elastic constants, from strained cells in the ground state's own method, give the speeds and the Debye temperature. Cahill's model gives the conductivity of a glass, and Slack's formula a rough one for the crystal, with no scattering calculated and the anharmonicity guessed from Poisson's ratio. In our test on 51 measured crystals, with r²SCAN's elastic constants, Slack's was typically off by a factor of 2.6, either way. The ground state's own program gives the stresses. Our own scripts fit the elastic constants to them, and apply the published formulas."}, "values": {"longitudinal_sound_speed_of_a_polycrystal_in_km/s": 6.25, "shear_sound_speed_of_a_polycrystal_in_km/s": 3.19, "Debye_mean_of_the_sound_speeds_in_km/s": 3.56, "highest_sound_speed_in_any_direction_in_km/s": 6.55, "lowest_sound_speed_in_any_direction_in_km/s": 2.94, "acoustic_impedance_of_a_polycrystal_in_MRayl": 75.1, "Debye_temperature_from_the_elastic_constants_in_K": 463, "least_lattice_thermal_conductivity_at_300_K_by_Cahill's_model_in_W/(m_K)": 1.13, "lattice_thermal_conductivity_at_300_K_by_Slack's_formula_in_W/(m_K)": null}, "structure": {"cell": {"a": 4.584}, "sites": [["Cr", "6c", 0.25, 0, 0.5], ["Ir", "2a", 0, 0, 0]], "relaxed_in": "AM05", "starting_structure": "a measured one from the Crystallography Open Database"}, "notes_on_the_results": {"notes": ["Sound, from the elastic constants by VASP's AM05: in a polycrystal 6.25 km/s lengthwise and 3.19 in shear, from a bulk modulus of 306 GPa, a shear modulus of 122 GPa and a density of 12.01 g/cm³. Its acoustic impedance is 75.1 MRayl.", "The three waves' speeds in km/s are 6.55, 2.94 and 2.94 along a. Over all directions they range from 2.94 to 6.55.", "Debye temperature: 463 K, from a mean speed of 3.56 km/s, which is over the single crystal's directions and weights the slowest waves most.", "Cahill's model gives 1.13 W/(m K) at 300 K for the conductivity that its lattice would have as a glass, which is roughly the least that it could have.", "In AM05 it is a metal, whose electrons carry and scatter heat, so Slack's estimate is left out."]}, "run_times": {"this_calculation": ["The learned potential PET-OMat, finite-difference Hessian to precondition DFT's relaxation, 2 runs (8 atoms): 7 to 8 s each on 4 vCPUs (Intel Xeon).", "VASP, AM05 relaxation in a fixed cell for the elastic constants, 2 runs (8 atoms, 15×15×15 k-mesh, 4 steps): 21 to 28 min each on 16 vCPUs (AMD EPYC).", "Together these used 13 vCPU-hours."]}}